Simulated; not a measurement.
{"formula": "La5N4F", "space_group": "Immm", "property": "electric field gradients and quadrupole couplings", "method": {"name": "r²SCAN", "program": "dft", "known_error": "In our tests on 74 crystals, 83 quadrupole couplings of various elements lay typically 10% from the measured ones, and within 25% four times in five, though small ones can be far off."}, "notes": ["The gradients are for atoms at rest. Vzz is the tensor's principal value of largest size. A coupling is the size of eQVzz/h, for the isotope's tabulated quadrupole moment Q (Stone, IAEA, INDC(NDS)-0833, 2021). A site's number counts its element's sites in the structure's order.", "At La1, La2, La3 and F, a coarser mesh of k-points may change the gradient by up to a quarter, or by 0.04 × 10²¹ V/m² where it is small."], "caution": "Some of these results are doubtful; see the notes after them.", "values": {"sites": {"La1": {"Vzz_1e21_V_per_m2": 32.4, "asymmetry": 0.08, "isotope": "139La", "quadrupole_coupling_size_MHz": 162, "highest_NQR_line_MHz": 34.6}, "La2": {"Vzz_1e21_V_per_m2": 4.32, "asymmetry": 0.81, "isotope": "139La", "quadrupole_coupling_size_MHz": 21.5, "highest_NQR_line_MHz": 4.29}, "La3": {"Vzz_1e21_V_per_m2": -15.9, "asymmetry": 0.53, "isotope": "139La", "quadrupole_coupling_size_MHz": 79.0, "highest_NQR_line_MHz": 16.4}, "N1": {"Vzz_1e21_V_per_m2": 0.84, "asymmetry": 0.14, "Vzz_axis": "along b (towards a neighbouring La)", "isotope": "14N", "quadrupole_coupling_size_MHz": 0.414, "highest_NQR_line_MHz": 0.326}, "N2": {"Vzz_1e21_V_per_m2": -0.38, "asymmetry": 0.2, "Vzz_axis": "along a", "isotope": "14N", "quadrupole_coupling_size_MHz": 0.186, "highest_NQR_line_MHz": 0.149}, "F": {"Vzz_1e21_V_per_m2": 0.86, "asymmetry": 0.38}}}, "structure": {"cell": {"a": 3.715, "b": 5.285, "c": 18.766}, "sites": [["La", "2a", 0, 0, 0], ["La", "4i", 0, 0, 0.1996], ["La", "4i", 0, 0, 0.3907], ["N", "4j", 0.5, 0, 0.0961], ["N", "4j", 0.5, 0, 0.3052], ["F", "2d", 0.5, 0, 0.5]], "relaxed_in": "r²SCAN", "starting_structure": "a calculated one from the Alexandria database"}, "ground_state": {"method": "r²SCAN", "program": "dft", "energy_above_hull_meV_per_atom": 30, "magnetic_order": "none"}, "notes_on_the_results": {"notes": ["By Löwdin's projections, N1's p orbital along the axis of Vzz holds 1.36 electrons, and the two across it 1.39 each on average; N2's p orbital along the axis of Vzz holds 1.37 electrons, and the two across it 1.37 each on average. These counts move charge from anions to cations, so they compare only between sites with like neighbours, and to about 0.03 electron. In our tests an imbalance of under 0.2 electron followed the gradient poorly.", "Where the asymmetry is near 1, Vzz's sign and axis say little."]}, "run_times": {"this_property": ["r²SCAN single point with electric field gradients, 2 runs (10 atoms): 13 s (1,200 k-points) and 25 s (2,592 k-points) on 16 vCPUs (AMD EPYC).", "r²SCAN single point (10 atoms, 480 k-points): 26 s on 4 vCPUs (AMD EPYC).", "Together these used 12 vCPU-minutes."]}}